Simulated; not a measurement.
{"material": "amorphous Si₈₁Zr₁₉ oxynitride with 65% N", "nominal_atomic_percent": {"N": 39.1, "O": 21.05, "Si": 32.28, "Zr": 7.57}, "how_its_cells_were_made": "The learned potential PET-MAD-S 1.6 cooled 6 melts of about 101 atoms (starting temperature 3700 to 4100 K) at 81 to 89 K/ps, with its pressure corrected to DFT's, to 45% of their starting temperature, and then to 300 K in a few ps. VASP, in r²SCAN+rVV10 without spin, then relaxed each glass's atoms and volume at 0 K. Springs kept the hot anions from pairing. So fast a quench leaves more disorder than a real glass has, and the composition may really crystallise or unmix.", "cell": "Number 4 of 6. One cell's values scatter about the glass's.", "atoms_in_the_cell": {"N": 38, "O": 21, "Si": 32, "Zr": 7}, "structure": {"method": "A learned potential's quench, last relaxed in r²SCAN+rVV10 by our DFT code.", "cubic_cell_side_angstrom": 10.705, "positions_angstrom": {"N": [[2.01, 6.48, 0.29], [7.62, 1.63, 7.69], [9.05, 7.78, 2.03], [1.15, 6.82, 6.36], [4.53, 6.25, 4.98], [6.32, 8.25, 1.77], [7.64, 3.19, 3.05], [0.96, 0.0, 4.36], [10.11, 5.81, 0.66], [2.88, 6.09, 8.21], [7.19, 7.02, 4.04], [6.87, 8.82, 8.93], [3.99, 2.02, 0.08], [8.13, 10.03, 0.62], [4.55, 7.41, 10.14], [8.72, 7.62, 7.15], [0.99, 6.94, 2.92], [3.86, 4.71, 10.51], [0.25, 8.04, 9.34], [9.85, 3.06, 4.91], [9.47, 5.46, 3.58], [10.29, 8.18, 4.9], [2.25, 10.06, 9.89], [6.3, 0.77, 1.99], [3.02, 1.17, 5.11], [2.93, 5.06, 2.75], [7.38, 5.65, 1.44], [6.0, 3.26, 0.82], [8.81, 3.89, 10.29], [10.25, 10.57, 8.94], [5.88, 3.49, 8.72], [4.09, 8.74, 7.73], [1.69, 10.23, 7.25], [0.54, 1.6, 6.64], [2.17, 1.98, 2.43], [3.63, 7.76, 2.15], [2.53, 8.25, 4.76], [6.29, 1.01, 9.78]], "O": [[0.34, 5.52, 8.83], [0.99, 3.59, 0.1], [7.94, 6.18, 9.38], [3.89, 3.72, 5.08], [7.69, 0.96, 4.53], [9.39, 10.16, 3.07], [9.67, 3.23, 7.47], [5.12, 1.86, 6.74], [3.91, 0.57, 8.56], [5.37, 1.96, 4.08], [5.05, 8.81, 4.3], [7.93, 5.05, 6.6], [0.1, 9.63, 0.89], [3.28, 10.26, 2.92], [9.56, 10.25, 5.93], [1.68, 1.77, 9.13], [10.08, 3.37, 2.07], [5.06, 9.79, 0.51], [1.29, 4.24, 6.66], [5.51, 4.77, 3.1], [5.97, 6.88, 7.78]], "Si": [[1.39, 5.6, 7.57], [5.65, 1.58, 0.6], [0.53, 6.55, 10.12], [8.41, 5.48, 0.09], [2.96, 1.01, 9.85], [6.63, 4.2, 2.08], [1.65, 0.54, 5.83], [2.33, 0.76, 3.5], [5.61, 7.32, 4.37], [2.42, 6.52, 2.01], [7.48, 7.16, 2.33], [10.22, 3.9, 0.55], [5.3, 8.11, 8.75], [5.97, 1.86, 8.18], [7.51, 7.36, 8.26], [3.54, 8.81, 3.54], [6.55, 9.91, 1.3], [9.36, 9.42, 1.62], [10.14, 6.49, 2.38], [4.14, 4.88, 3.96], [0.57, 9.56, 10.04], [4.37, 2.18, 5.34], [3.35, 6.14, 9.88], [3.04, 9.9, 8.29], [10.21, 9.83, 4.43], [0.74, 0.82, 8.17], [1.08, 7.43, 4.63], [6.8, 1.69, 3.4], [5.0, 3.63, 10.16], [9.27, 3.73, 3.45], [4.77, 8.2, 0.93], [0.1, 3.23, 6.3]], "Zr": [[2.6, 3.46, 1.31], [8.82, 1.45, 6.04], [10.46, 8.57, 7.18], [7.96, 3.88, 8.29], [3.39, 7.24, 6.47], [7.92, 10.6, 9.32], [8.67, 6.36, 5.36]]}}, "density": {"method": "The volume that VASP's r²SCAN+rVV10 gave after the learned potential's quench.", "known_error": "It was 4% from the measured density (root mean square) in 45 oxide glasses and dense films.", "g_per_cm3": 3.26}, "thermal_conductivity": {"method": "Calculated by the harmonic theory of Allen and Feldman, in r²SCAN+rVV10 without spin, by our plane-wave PAW DFT code. That relaxed the cell's atoms again at its volume, to 0.003 eV/Å, and found its force constants by perturbation theory, at 500 eV and Γ. They were interpolated to 4×4×4 wavevectors, with the long-ranged forces of the Born charges. A mode's diffusivity sums its couplings to the others by the heat flux, and we gave that sum's delta function a Gaussian's standard deviation of 1.6 meV, which is four spacings of the lower half of the modes. The modes have Bose–Einstein statistics, and the structure is frozen at every temperature. Anharmonicity, the long free paths of sound waves, any electrons' heat and a film's interfaces are left out.", "known_error": "It usually reads low, and it failed its check on films. For about 55 bulk oxide glasses at room temperature, it gave a median 0.8 of the measured value, and 0.65 to 1.1 for eight in ten. About a quarter of those were measured as diffusivities, which we multiplied by our own heat capacities. For 19 oxide and nitride films the median was 0.8 too, but that range was 0.5 to 1.6, and it predicted the changes between one laboratory's films no better than assuming none. In–Zn and In–Ga–Zn oxides read 0.45 to 0.75, and no oxide of Hf or Zr could be checked. Other temperatures are nearly unchecked, and the cold values can be much lower still, as Si₃N₄'s was at 100 K.", "at_300_k_w_per_m_k": 0.97, "along_x_y_and_z_at_300_k_w_per_m_k": [0.989, 0.916, 1.0], "by_temperature_w_per_m_k": {"100 K": 0.406, "150 K": 0.612, "200 K": 0.766, "250 K": 0.882, "300 K": 0.97, "400 K": 1.09, "500 K": 1.16, "600 K": 1.21}}, "dielectric_response": {"method": "Perturbation theory in r²SCAN+rVV10 by our DFT code, on a shifted 2×2×2 mesh, with the ions' part from the harmonic modes at Γ. One soft mode can dominate that part in a cell.", "known_error": "These weren't themselves checked against measurements. In 356 oxide cells both constants were a median 2% above those of a method in VASP, whose static constant erred by about 25% against measured oxides. That one was 1.6 to 1.8 times too high for five of nine films with much La or Zr, and only 0.4 to 0.6 of the four highest measured constants, those of Nb₂O₅, SrTa₂O₆, LaLuO₃ and a bismuth borate.", "electronic_dielectric_constant": 3.88, "static_dielectric_constant": 8.61, "mean_born_charges_e": {"N": -2.48, "O": -2.03, "Si": 3.32, "Zr": 4.35}}, "run_times": ["r²SCAN+rVV10 relaxation, perturbation theory with a field and Allen–Feldman sums in our DFT code (98 atoms): 299 s on 16 vCPUs (AMD EPYC)."]}